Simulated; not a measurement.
{"formula": "La2BeGa2O7", "space_group": "P-42_1m", "property": "refractive index and optical absorption", "method": {"name": "r²SCAN by independent particles, moved to HSE06's gap, without excitons, local fields, phonons or spin–orbit coupling", "program": "dft", "known_error": "In our tests on 54 crystals with direct gaps over 1.2 eV, it missed the refractive index measured below the gap by 3% on average, while Abbe numbers were about a quarter too high, and absorption near the edge was often only half the measured."}, "notes": ["r²SCAN misplaces the f levels of La, so the transitions from or to them are unreliable.", "The remaining notes are on the crystal's structure and ground state.", "The gap in r²SCAN is typically 20 to 30% too narrow, by our tests."], "structure": {"cell": {"a": 7.782, "c": 5.249}, "sites": [["La", "4e", 0.1673, 0.6673, 0.487], ["Be", "2a", 0, 0, 0], ["Ga", "4e", 0.3496, 0.8496, 0.0299], ["O", "2c", 0, 0.5, 0.8126], ["O", "4e", 0.3653, 0.8653, 0.6846], ["O", "8f", 0.0893, 0.1474, 0.8112]], "relaxed_in": "r²SCAN", "starting_structure": "a calculated one from the Materials Project"}, "values": {"refractive_index_at_long_wavelengths": 1.88, "electronic_permittivity": 3.52, "refractive_index_at_589_nm": 1.9, "refractive_index_at_589_nm_by_polarisation": {"across c": 1.9, "along c": 1.92}, "birefringence_at_long_wavelengths": 0.018, "birefringence_at_589_nm": 0.018, "abbe_number": 44, "onset_of_direct_absorption_at_1_per_μm_eV": 5.52, "onset_above_band_gap_eV": 0.02, "onset_of_direct_absorption_at_10_per_μm_eV": 6.18, "direct_absorption_at_589_nm_per_μm": 0, "efficiency_of_an_ideal_solar_cell_0.5_μm_thick_by_direct_absorption_percent": 0.0}, "ground_state": {"method": "r²SCAN", "program": "dft", "energy_above_hull_meV_per_atom": 46, "magnetic_order": "none"}, "notes_on_the_results": {"notes": ["Every transition is moved up by 1.04 eV, which makes the least direct gap 5.50 eV, as in HSE06. That is also its band gap.", "The transition across r²SCAN's least direct gap, at Γ, is allowed: its Kane energy 2|p|²/m is 3.61 eV, as a mean over polarisations (5.4 across c and 0.00 along c). That is summed over the 2 transitions within about 0.03 eV of the lowest.", "Some polarisation reaches 1 per μm at 5.51 eV, and at 5.84 eV all of them do, a spread of 0.33 eV. By axis, it is first reached at 5.51 eV across c and 5.84 eV along c.", "Up to 13 eV, the mean ε₂, smoothed by 0.1 eV, has a peak of 5.5 at 9.4 eV.", "The onsets share the error of HSE06's gap. In our tests on crystals other than halides to which it gave 4 to 6 eV, HSE06 missed 14 measured band gaps by 0.4 eV on average, nearly always too narrow, and 28 edges of absorption by as much, either way."]}, "run_times": {"this_property": ["HSE06 single point with band energies (24 atoms, 16 k-points, bands at 1 k-point): 20 s on 16 vCPUs (Intel Xeon).", "r²SCAN single point with independent-particle optics (24 atoms, 48 k-points, 12-point k-mesh for the optics, 210 bands, k·p interpolation between the k-points): 98 s on 4 vCPUs (Intel Xeon).", "r²SCAN single point with independent-particle optics (24 atoms, 48 k-points, 1 k-point for the optics, 89 empty bands): 48 s on 4 vCPUs (Intel Xeon).", "Together these used 15 vCPU-minutes."]}}